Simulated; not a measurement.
{"series": "Knocking Mo, kicked with any ligands of its own, off bare Mo(110), along the normal, after a modification (added F)", "what_changes": "the coverage, and with it the site", "about": "These values are gathered from the members' own records, and the series may have further members that aren't given here. A pair of members is compared in the methods that have both. The methods disagree on it if two put it in opposite orders, each by more than any stated margin, and it's otherwise too close to tell if one is within that margin. Signs are counted likewise. A percentage is null where the mean size is within the margin. Agreement between methods doesn't show that they're right.", "quantities": [{"quantity": "the least kick that takes it off, in eV", "methods_and_checks": ["Molecular dynamics in r²SCAN in VASP, on few k-points, with each threshold found to within 3%. Where surfaces are compared, each has one site, chosen for its few bonds to the host, and beside a foreign atom if any is. It needn't be the easiest site. A group's atoms all get the same velocity, and the threshold for a recoil of just one of them could be quite different. A sample was searched again in other functionals. Three thresholds in r²SCAN were checked against electron-beam damage. A threshold's largest part is the energy to free an atom, which was checked by 24 elements' cohesive energies, without zero-point or spin–orbit terms. In r²SCAN those are a mean of 0.36 eV (6%) off, and the differences between elements 0.51 eV (25%), of which 94% have the right sign. The three thresholds meet the marks that were set beforehand, but those differences miss theirs, of 20%, so a comparison between elemental solids is rough."], "members": [{"member": "none: Mo from atom 48, with 10 bonds to Mo", "note": "Its own record lists doubts.", "r²SCAN": 7.66}, {"member": "1 in the cell, or 1.2 per nm²: Mo from atom 50, with 11 bonds to F and Mo", "note": "It probably has to squeeze past another atom.", "r²SCAN": 8.0}, {"member": "3 in the cell, or 3.6 per nm²: Mo from atom 32, with 11 bonds to F and Mo", "note": "It probably has to squeeze past another atom.", "r²SCAN": 8.11}, {"member": "4 in the cell, or 4.8 per nm²: Mo from atom 53, with 12 bonds to F and Mo", "note": "It probably has to squeeze past another atom.", "r²SCAN": 8.76}]}, {"quantity": "the frozen removal energy, in eV", "methods_and_checks": ["In VASP, on few k-points. The energy to take the kicked atoms far away with every atom frozen, theirs and the slab's, as single points on the r²SCAN structure. The slab and the free atoms are each neutral, and each the lowest that a few starting spins led to. The other methods start from r²SCAN's electronic states, and only rVV10 has long-range dispersion. Nothing relaxes, so it's more than a desorption energy. It can't be measured."], "members": [{"member": "none: Mo from atom 48, with 10 bonds to Mo", "note": "Its own record lists doubts.", "r²SCAN": 7.36, "r²SCAN+rVV10": 7.75, "PBEsol": 8.95, "RPBE": 7.08}, {"member": "1 in the cell, or 1.2 per nm²: Mo from atom 50, with 11 bonds to F and Mo", "r²SCAN": 7.0, "r²SCAN+rVV10": 7.41, "PBEsol": 8.63, "RPBE": 6.65}, {"member": "3 in the cell, or 3.6 per nm²: Mo from atom 32, with 11 bonds to F and Mo", "r²SCAN": 7.18, "r²SCAN+rVV10": 7.58, "PBEsol": 8.8, "RPBE": 6.81}, {"member": "4 in the cell, or 4.8 per nm²: Mo from atom 53, with 12 bonds to F and Mo", "r²SCAN": 7.05, "r²SCAN+rVV10": 7.47, "PBEsol": 8.66, "RPBE": 6.56}], "agreement": {"margin": 0.1, "all methods": {"on_each_member's_sign": {"agree": 4, "disagree": 0}, "on_each_pair's_order": {"agree": 5, "disagree": 0, "too_close_to_tell": 1}}, "r²SCAN+rVV10 against r²SCAN": {"on_each_member's_sign": {"agree": 4, "disagree": 0}, "on_each_pair's_order": {"agree": 5, "disagree": 0, "too_close_to_tell": 1}, "mean_difference": 0.405, "mean_absolute_difference_as_percent_of_the_mean_size": 5.7, "mean_absolute_difference_in_changes_between_members_as_percent_of_their_mean_size": 8.3}, "PBEsol against r²SCAN": {"on_each_member's_sign": {"agree": 4, "disagree": 0}, "on_each_pair's_order": {"agree": 5, "disagree": 0, "too_close_to_tell": 1}, "mean_difference": 1.61, "mean_absolute_difference_as_percent_of_the_mean_size": 22.6, "mean_absolute_difference_in_changes_between_members_as_percent_of_their_mean_size": 10.7}, "RPBE against r²SCAN": {"on_each_member's_sign": {"agree": 4, "disagree": 0}, "on_each_pair's_order": {"agree": 5, "disagree": 0, "too_close_to_tell": 1}, "mean_difference": -0.373, "mean_absolute_difference_as_percent_of_the_mean_size": 5.2, "mean_absolute_difference_in_changes_between_members_as_percent_of_their_mean_size": 53.7}}}]}